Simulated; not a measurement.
{"formula": "K6OTe2", "space_group": "P-3m1", "property": "band gap", "method": {"name": "HSE06, without phonons or spin–orbit coupling, but for the values that name the coupling", "program": "dft", "known_error": "In our tests on 150 semiconductors to which it gave 1 to 4 eV, HSE06 missed the measured gap by 0.3 eV on average, and was up to about 1 eV too narrow in ionic ones."}, "notes": ["The change that spin–orbit coupling makes to the gap is from HSE06 made self-consistent with it.", "In our tests on 16 gaps under 4 eV, HSE06 with the coupling was 0.2 eV narrower than measured on average, and it can be 1 eV narrower in an ionic crystal."], "structure": {"cell": {"a": 7.495, "c": 5.884}, "sites": [["K", "6i", 0.1707, 0.8293, 0.2237], ["O", "1a", 0, 0, 0], ["Te", "2d", "1/3", "2/3", 0.7318]], "relaxed_in": "r²SCAN+rVV10", "starting_structure": "a calculated one from the Alexandria database"}, "values": {"band_gap_eV": 2.65, "gap_type": "direct", "valence_top_at": "Γ", "conduction_bottom_at": "Γ", "least_direct_gap_eV": 2.65, "band_gap_with_spin_orbit_eV": 2.49, "least_direct_gap_with_spin_orbit_eV": 2.49}, "ground_state": {"method": "r²SCAN+rVV10", "program": "dft", "energy_above_hull_meV_per_atom": 0, "band_gap_eV": 2.0, "band_gap_with_spin_orbit_eV": 1.91, "magnetic_order": "none"}, "run_times": {"this_property": ["HSE06 single point with band energies (9 atoms, 36 k-points, bands at 3 k-points): 8 s on 16 vCPUs (AMD EPYC).", "HSE06 single point (9 atoms, 18 k-points): 11 s on 16 vCPUs (Intel Xeon).", "HSE06+SOC single point (9 atoms, 18 k-points): 15 s on 16 vCPUs (AMD EPYC).", "Together these used 9.1 vCPU-minutes."]}}